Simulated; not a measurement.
{"material": "amorphous B₀.₈Si₀.₂O₁.₆ on Si₃Ge", "family": "amorphous insulators on silicon, germanium and other cubic channels", "design": {"channel": "Si3Ge", "host": "B", "guest": "Si", "share": 0.2, "nitrogen": 0}, "what": "one periodic stack of amorphous B₀.₈Si₀.₂O₁.₆ and Si₃Ge(001), with two interfaces", "formula": "B44Ge24O104Si75", "method": "A stack is periodic, with two abrupt interfaces on Si₃Ge(001), and has no native oxide, interlayer, hydrogen or fixed charge. The insulator has just enough extra anions to take the electrons of the faces' cut bonds. The channel is an unstrained, ordered cell of eight atoms, and not a random alloy. The insulator was melted and quenched between the faces by the learned potential PET-MAD, with every mass set to 25 u, under restraints that keep the channel whole, its back bonds free of anions, the anions apart and the film unpolarised. Then r²SCAN relaxed it for up to about eight steps at one k-point, with the channel's inner planes held, and lined up the two sides by the potentials at their atoms. The insulator's edges are medians over 6 cells of the glass alone, which PET-MAD quenched and r²SCAN relaxed. They are from PBE0 with 1/ε∞ of exact exchange, in one snapshot of PET-MAD's zero-point and 300 K vibrations. The channel's edges are HSE06's at r²SCAN's lattice, with the valence edge raised as spin–orbit coupling raises r²SCAN's. The code is our DFT code, but for the channel's lattice and spin–orbit shift and the glass's ε∞, which are VASP's.", "check_against_measurements": {"summary": "This method failed its check, against internal photoemission from one group on 12 channels and photoemission from seven groups on silicon. Between channels, a change in the insulator's conduction edge over the channel's valence edge was 0.68 eV off (root mean square), where 0.5 was allowed and predicting no change gives 0.70. A change of insulator was 0.69 eV off for electrons, against 0.64, and 0.87 for holes, against 0.92. Without silica, both were about twice as far off as predicting no change. Against internal photoemission, the conduction edges of insulators other than silica lay 0.5 eV too low on silicon, on average, and 0.5 eV too high on germanium. Barriers for holes were 0.7 eV too high on average, and Al₂O₃'s and HfO₂'s on silicon 0.9 to 2.3 eV too high. Nine of the alloy channels weren't compared, SiGe among them. The channel's gap, which the barrier for electrons subtracts, is unchecked, as are the density, the permittivity and the bonds.", "properties": {}}, "caveats": ["The potential feels no long-range field, and it sets where the ions near the interface end up, and so the interface's dipole. Melting eight pairs again in r²SCAN moved their mean barriers by up to 0.7 eV, and the standard errors leave that out.", "A stack has a gap if r²SCAN gives it over 0.3 eV at its one k-point. The others are averaged in, and the mean is unsound if they are the majority.", "By our own rule, a cell is partly crystallised if its cations' strongest Bragg peak is over half a perfect crystal's. Glassy ones have 0.15 to 0.4 of it, and some lie between.", "The hybrid's gaps of these glasses can miss those of real films by about 2 eV either way. Silica's is 9.9 eV against a measured 8.9 (Afanas'ev and Stesmans, 2000)."], "this_stack": {"electron_barrier_ev": 3.195, "hole_barrier_ev": 6.273, "r2scan_gap_at_one_k_point_ev": 0.737}, "mean_of_all_stacks": {"electron_barrier_ev": 4.033, "hole_barrier_ev": 5.435, "percent_with_a_gap": 80.0}, "partly_crystallised": false, "strongest_bragg_peak_of_the_cations": 0.145, "mean_atom_of_the_channel_faces": {"bonds_to_insulator_anions": 2.062, "bonds_to_insulator_cations": 0.0, "bonds_along_the_face": 0.0, "share_with_under_four_bonds": 0.062}, "largest_force_left_ev_angstrom": 0.093, "quench_ps": 13.8, "structure_from_learned_potential": {"lattice_angstrom": [[10.99, 0.0, 0.0], [0.0, 10.99, 0.0], [0.0, 0.0, 33.448]], "sites_fractional": [["Si", 0.0426, 0.022, 0.4106], ["Si", 0.2384, 0.2288, 0.4045], ["Si", 0.9704, 0.476, 0.4067], ["Si", 0.2931, 0.7629, 0.4168], ["Si", 0.4843, 0.9785, 0.413], ["Si", 0.8127, 0.2372, 0.4204], ["Si", 0.5427, 0.5075, 0.4149], ["Si", 0.7293, 0.7296, 0.4104], ["Ge", 0.1238, 0.3738, 0.369], ["Si", 0.3836, 0.1198, 0.3691], ["Ge", 0.1379, 0.8614, 0.3748], ["Si", 0.3893, 0.6167, 0.3751], ["Ge", 0.6381, 0.36, 0.3713], ["Si", 0.8904, 0.1159, 0.3692], ["Ge", 0.6231, 0.8726, 0.3708], ["Si", 0.8733, 0.6275, 0.3691], ["Si", 0.9993, 0.2495, 0.3274], ["Ge", 0.2513, 0.9965, 0.3291], ["Si", 0.0021, 0.7512, 0.3304], ["Ge", 0.2551, 0.5046, 0.3305], ["Si", 0.5015, 0.2509, 0.3291], ["Ge", 0.7514, 0.9994, 0.3295], ["Si", 0.4989, 0.7456, 0.3295], ["Ge", 0.7477, 0.4989, 0.328], ["Si", 0.1236, 0.1264, 0.2875], ["Si", 0.3764, 0.3736, 0.2875], ["Si", 0.1236, 0.6264, 0.2875], ["Si", 0.3764, 0.8736, 0.2875], ["Si", 0.6236, 0.1264, 0.2875], ["Si", 0.8764, 0.3736, 0.2875], ["Si", 0.6236, 0.6264, 0.2875], ["Si", 0.8764, 0.8736, 0.2875], ["Si", 0.9986, 0.0014, 0.2473], ["Si", 0.2514, 0.2486, 0.2473], ["Si", 0.9986, 0.5014, 0.2473], ["Si", 0.2514, 0.7486, 0.2473], ["Si", 0.4986, 0.0014, 0.2473], ["Si", 0.7514, 0.2486, 0.2473], ["Si", 0.4986, 0.5014, 0.2473], ["Si", 0.7514, 0.7486, 0.2473], ["Ge", 0.1236, 0.3736, 0.2063], ["Si", 0.3764, 0.1264, 0.2063], ["Ge", 0.1236, 0.8736, 0.2063], ["Si", 0.3764, 0.6264, 0.2063], ["Ge", 0.6236, 0.3736, 0.2063], ["Si", 0.8764, 0.1264, 0.2063], ["Ge", 0.6236, 0.8736, 0.2063], ["Si", 0.8764, 0.6264, 0.2063], ["Si", 0.9986, 0.2486, 0.1643], ["Ge", 0.2514, 0.0014, 0.1643], ["Si", 0.9986, 0.7486, 0.1643], ["Ge", 0.2514, 0.5014, 0.1643], ["Si", 0.4986, 0.2486, 0.1643], ["Ge", 0.7514, 0.0014, 0.1643], ["Si", 0.4986, 0.7486, 0.1643], ["Ge", 0.7514, 0.5014, 0.1643], ["Si", 0.1236, 0.1264, 0.1232], ["Si", 0.3764, 0.3736, 0.1232], ["Si", 0.1236, 0.6264, 0.1232], ["Si", 0.3764, 0.8736, 0.1232], ["Si", 0.6236, 0.1264, 0.1232], ["Si", 0.8764, 0.3736, 0.1232], ["Si", 0.6236, 0.6264, 0.1232], ["Si", 0.8764, 0.8736, 0.1232], ["Si", 0.0005, 0.0037, 0.0825], ["Si", 0.2507, 0.2452, 0.0833], ["Si", 0.9999, 0.5001, 0.0857], ["Si", 0.2584, 0.7463, 0.0824], ["Si", 0.5064, 0.9962, 0.0823], ["Si", 0.7498, 0.2468, 0.0819], ["Si", 0.4998, 0.5012, 0.0831], ["Si", 0.7399, 0.7594, 0.0838], ["Ge", 0.1131, 0.3666, 0.0452], ["Si", 0.382, 0.1227, 0.0436], ["Ge", 0.1294, 0.8712, 0.0439], ["Si", 0.3924, 0.6318, 0.04], ["Ge", 0.6095, 0.3644, 0.0405], ["Si", 0.8775, 0.1288, 0.0402], ["Ge", 0.6082, 0.8607, 0.0363], ["Si", 0.8758, 0.6339, 0.0503], ["Si", 0.9665, 0.283, 0.0002], ["Ge", 0.2529, 0.0011, 0.0019], ["Si", 0.9831, 0.7618, 0.0082], ["Ge", 0.2594, 0.4842, 0.0098], ["Si", 0.46, 0.2652, 0.9983], ["Ge", 0.7725, 0.9765, 0.0006], ["Si", 0.51, 0.6817, 0.98], ["Ge", 0.7627, 0.4948, 0.0116], ["B", 0.6615, 0.086, 0.4595], ["O", 0.1828, 0.6824, 0.8433], ["B", 0.4607, 0.0857, 0.6372], ["O", 0.2683, 0.1146, 0.849], ["O", 0.4389, 0.1649, 0.8893], ["B", 0.7276, 0.7115, 0.9396], ["O", 0.9588, 0.5055, 0.5986], ["O", 0.842, 0.024, 0.7587], ["O", 0.753, 0.0346, 0.4832], ["B", 0.2671, 0.3095, 0.6156], ["Si", 0.9535, 0.6212, 0.7162], ["B", 0.366, 0.5274, 0.7768], ["B", 0.7855, 0.9347, 0.9213], ["O", 0.0395, 0.6802, 0.9734], ["B", 0.5143, 0.1954, 0.7893], ["O", 0.9682, 0.3988, 0.818], ["O", 0.8727, 0.5428, 0.7465], ["O", 0.4339, 0.2171, 0.8196], ["O", 0.5213, 0.2703, 0.7573], ["O", 0.1487, 0.3145, 0.6283], ["B", 0.3809, 0.4138, 0.6713], ["O", 0.594, 0.1005, 0.79], ["O", 0.3735, 0.2101, 0.5028], ["O", 0.4644, 0.5598, 0.9564], ["O", 0.5292, 0.4489, 0.4617], ["O", 0.7844, 0.7873, 0.4523], ["B", 0.0326, 0.5954, 0.5838], ["O", 0.7222, 0.7765, 0.6482], ["O", 0.8503, 0.9424, 0.8872], ["B", 0.6449, 0.0884, 0.6746], ["B", 0.6368, 0.7948, 0.6185], ["Si", 0.8681, 0.5108, 0.4845], ["O", 0.3074, 0.3051, 0.4402], ["Si", 0.5435, 0.4007, 0.7374], ["O", 0.9012, 0.2054, 0.4606], ["O", 0.8678, 0.369, 0.4092], ["B", 0.8326, 0.7595, 0.4882], ["O", 0.9518, 0.2495, 0.6456], ["O", 0.5001, 0.2109, 0.9552], ["Si", 0.1426, 0.135, 0.8729], ["B", 0.3014, 0.9411, 0.6299], ["O", 0.8418, 0.6437, 0.5033], ["B", 0.1081, 0.6069, 0.9494], ["O", 0.5139, 0.9695, 0.8388], ["O", 0.982, 0.5171, 0.4543], ["O", 0.1435, 0.1129, 0.9872], ["O", 0.0892, 0.7299, 0.5023], ["O", 0.3069, 0.9476, 0.9555], ["B", 0.8175, 0.0769, 0.7228], ["O", 0.5207, 0.1073, 0.6726], ["B", 0.2305, 0.7911, 0.7498], ["B", 0.0885, 0.9513, 0.6575], ["B", 0.9329, 0.1861, 0.5531], ["O", 0.3625, 0.3363, 0.6399], ["B", 0.6318, 0.0084, 0.6105], ["O", 0.8873, 0.4189, 0.5215], ["O", 0.5131, 0.76, 0.8574], ["O", 0.2648, 0.4862, 0.7562], ["O", 0.0785, 0.5469, 0.7072], ["Si", 0.2626, 0.2196, 0.5359], ["O", 0.1464, 0.4399, 0.8576], ["O", 0.1595, 0.8849, 0.7363], ["O", 0.7961, 0.6272, 0.9198], ["O", 0.9832, 0.9828, 0.4549], ["O", 0.6467, 0.8956, 0.5942], ["O", 0.2548, 0.7002, 0.459], ["B", 0.2082, 0.6971, 0.4966], ["B", 0.775, 0.4792, 0.7604], ["B", 0.0611, 0.3621, 0.8426], ["O", 0.3382, 0.058, 0.6382], ["B", 0.4644, 0.2493, 0.917], ["Si", 0.772, 0.3543, 0.5438], ["O", 0.4617, 0.797, 0.9552], ["O", 0.3507, 0.3602, 0.9919], ["O", 0.0197, 0.252, 0.9559], ["O", 0.3508, 0.5997, 0.8095], ["O", 0.7068, 0.0476, 0.6411], ["B", 0.6068, 0.0003, 0.8132], ["O", 0.6799, 0.1967, 0.4412], ["O", 0.768, 0.5916, 0.6197], ["O", 0.1895, 0.8994, 0.6411], ["O", 0.8873, 0.8606, 0.9921], ["B", 0.257, 0.6346, 0.5674], ["O", 0.8625, 0.5193, 0.8635], ["O", 0.9148, 0.1135, 0.7004], ["B", 0.8335, 0.5033, 0.6026], ["O", 0.2635, 0.789, 0.7888], ["O", 0.559, 0.5656, 0.884], ["O", 0.8674, 0.3896, 0.9911], ["O", 0.2971, 0.5032, 0.6784], ["O", 0.3833, 0.8779, 0.4282], ["Si", 0.2228, 0.5579, 0.7157], ["B", 0.8226, 0.9884, 0.797], ["B", 0.485, 0.8782, 0.8647], ["O", 0.1922, 0.5289, 0.9641], ["O", 0.0506, 0.0201, 0.8773], ["O", 0.7156, 0.9419, 0.8125], ["O", 0.7686, 0.4619, 0.8011], ["O", 0.7768, 0.0262, 0.9492], ["O", 0.0184, 0.2313, 0.5774], ["B", 0.9389, 0.9879, 0.8622], ["B", 0.5935, 0.6696, 0.8643], ["O", 0.079, 0.9142, 0.5514], ["B", 0.1173, 0.1744, 0.9528], ["B", 0.0396, 0.2686, 0.617], ["O", 0.6866, 0.4373, 0.7352], ["Si", 0.8955, 0.0718, 0.4801], ["O", 0.6213, 0.6338, 0.4221], ["B", 0.7915, 0.6083, 0.8787], ["O", 0.5398, 0.7175, 0.6146], ["B", 0.0551, 0.8414, 0.7187], ["O", 0.4559, 0.3696, 0.9088], ["O", 0.9934, 0.7486, 0.7375], ["O", 0.8843, 0.8452, 0.5134], ["B", 0.6349, 0.4277, 0.4819], ["B", 0.7919, 0.6743, 0.649], ["O", 0.1533, 0.5729, 0.579], ["B", 0.9669, 0.1404, 0.6652], ["O", 0.4816, 0.5019, 0.7663], ["O", 0.9752, 0.0907, 0.5259], ["O", 0.3194, 0.562, 0.8938], ["O", 0.7004, 0.0959, 0.7106], ["O", 0.8144, 0.2115, 0.5478], ["O", 0.7172, 0.83, 0.9296], ["O", 0.3435, 0.6554, 0.5954], ["O", 0.1455, 0.1252, 0.4235], ["O", 0.4148, 0.9105, 0.8968], ["O", 0.1944, 0.0887, 0.5407], ["B", 0.3831, 0.1624, 0.8522], ["O", 0.527, 0.0728, 0.6024], ["O", 0.0657, 0.2419, 0.8515], ["B", 0.3945, 0.8843, 0.9358], ["O", 0.5569, 0.0229, 0.4535], ["O", 0.7661, 0.408, 0.5881], ["O", 0.662, 0.6682, 0.9731], ["O", 0.7147, 0.6786, 0.8558], ["O", 0.1822, 0.1674, 0.9187], ["O", 0.9829, 0.7077, 0.5742], ["O", 0.0523, 0.0656, 0.6469], ["O", 0.3837, 0.8632, 0.6131], ["O", 0.2803, 0.6657, 0.5283], ["O", 0.9207, 0.9978, 0.8222], ["B", 0.2659, 0.6899, 0.8134], ["B", 0.2964, 0.2815, 0.4793], ["B", 0.8661, 0.4628, 0.8266], ["O", 0.2603, 0.6994, 0.7233], ["Si", 0.4466, 0.5144, 0.9102], ["Si", 0.0059, 0.7937, 0.536], ["O", 0.7407, 0.4682, 0.4642], ["O", 0.2983, 0.2721, 0.5781], ["O", 0.8793, 0.651, 0.6762], ["O", 0.0904, 0.6151, 0.9095], ["B", 0.4211, 0.7463, 0.6065], ["O", 0.1953, 0.3107, 0.5033], ["B", 0.091, 0.0281, 0.5389], ["O", 0.4852, 0.4007, 0.6931], ["O", 0.0171, 0.8844, 0.6829], ["O", 0.6456, 0.3705, 0.5189], ["Si", 0.1848, 0.5707, 0.8752]]}, "structure_after_r2scan": {"lattice_angstrom": [[10.99, 0.0, 0.0], [0.0, 10.99, 0.0], [0.0, 0.0, 33.448]], "sites_fractional": [["Si", 0.0315, 0.0312, 0.4107], ["Si", 0.237, 0.2302, 0.4054], ["Si", 0.9722, 0.477, 0.4044], ["Si", 0.2829, 0.7652, 0.4135], ["Si", 0.4789, 0.9757, 0.4112], ["Si", 0.7838, 0.2524, 0.4131], ["Si", 0.5372, 0.516, 0.4105], ["Si", 0.7275, 0.7328, 0.4056], ["Ge", 0.1286, 0.3763, 0.3688], ["Si", 0.3827, 0.1233, 0.37], ["Ge", 0.1272, 0.8675, 0.3755], ["Si", 0.3836, 0.6212, 0.3733], ["Ge", 0.6349, 0.3635, 0.3715], ["Si", 0.8836, 0.1217, 0.3691], ["Ge", 0.62, 0.8764, 0.3684], ["Si", 0.8757, 0.6299, 0.3678], ["Si", 0.0003, 0.2502, 0.3276], ["Ge", 0.2505, 0.9983, 0.3296], ["Si", 0.0023, 0.7531, 0.3292], ["Ge", 0.2559, 0.5051, 0.3288], ["Si", 0.5018, 0.2511, 0.3289], ["Ge", 0.753, 0.0013, 0.3282], ["Si", 0.4977, 0.7465, 0.3281], ["Ge", 0.7489, 0.4996, 0.3276], ["Si", 0.1236, 0.1264, 0.2875], ["Si", 0.3764, 0.3736, 0.2875], ["Si", 0.1236, 0.6264, 0.2875], ["Si", 0.3764, 0.8736, 0.2875], ["Si", 0.6236, 0.1264, 0.2875], ["Si", 0.8764, 0.3736, 0.2875], ["Si", 0.6236, 0.6264, 0.2875], ["Si", 0.8764, 0.8736, 0.2875], ["Si", 0.9986, 0.0014, 0.2473], ["Si", 0.2514, 0.2486, 0.2473], ["Si", 0.9986, 0.5014, 0.2473], ["Si", 0.2514, 0.7486, 0.2473], ["Si", 0.4986, 0.0014, 0.2473], ["Si", 0.7514, 0.2486, 0.2473], ["Si", 0.4986, 0.5014, 0.2473], ["Si", 0.7514, 0.7486, 0.2473], ["Ge", 0.1236, 0.3736, 0.2063], ["Si", 0.3764, 0.1264, 0.2063], ["Ge", 0.1236, 0.8736, 0.2063], ["Si", 0.3764, 0.6264, 0.2063], ["Ge", 0.6236, 0.3736, 0.2063], ["Si", 0.8764, 0.1264, 0.2063], ["Ge", 0.6236, 0.8736, 0.2063], ["Si", 0.8764, 0.6264, 0.2063], ["Si", 0.9986, 0.2486, 0.1643], ["Ge", 0.2514, 0.0014, 0.1643], ["Si", 0.9986, 0.7486, 0.1643], ["Ge", 0.2514, 0.5014, 0.1643], ["Si", 0.4986, 0.2486, 0.1643], ["Ge", 0.7514, 0.0014, 0.1643], ["Si", 0.4986, 0.7486, 0.1643], ["Ge", 0.7514, 0.5014, 0.1643], ["Si", 0.1236, 0.1264, 0.1232], ["Si", 0.3764, 0.3736, 0.1232], ["Si", 0.1236, 0.6264, 0.1232], ["Si", 0.3764, 0.8736, 0.1232], ["Si", 0.6236, 0.1264, 0.1232], ["Si", 0.8764, 0.3736, 0.1232], ["Si", 0.6236, 0.6264, 0.1232], ["Si", 0.8764, 0.8736, 0.1232], ["Si", 0.0003, 0.0037, 0.0819], ["Si", 0.2501, 0.2448, 0.0826], ["Si", 0.9996, 0.4994, 0.0855], ["Si", 0.2572, 0.7472, 0.0823], ["Si", 0.5066, 0.9961, 0.0816], ["Si", 0.7486, 0.2464, 0.0818], ["Si", 0.4984, 0.5016, 0.0828], ["Si", 0.7409, 0.7586, 0.084], ["Ge", 0.1094, 0.3648, 0.0444], ["Si", 0.3818, 0.122, 0.0419], ["Ge", 0.1282, 0.8698, 0.0427], ["Si", 0.3861, 0.629, 0.0394], ["Ge", 0.6068, 0.3638, 0.0404], ["Si", 0.8727, 0.1263, 0.0393], ["Ge", 0.6052, 0.8542, 0.0362], ["Si", 0.8766, 0.6348, 0.0498], ["Si", 0.9587, 0.2832, 0.0008], ["Ge", 0.2521, 0.9994, 0.0005], ["Si", 0.9822, 0.7604, 0.0067], ["Ge", 0.253, 0.4836, 0.0086], ["Si", 0.4571, 0.2696, 0.9974], ["Ge", 0.7684, 0.9694, 0.001], ["Si", 0.4979, 0.6854, 0.9807], ["Ge", 0.7611, 0.4928, 0.0135], ["B", 0.648, 0.0831, 0.4578], ["O", 0.1357, 0.665, 0.8401], ["B", 0.4009, 0.0805, 0.6541], ["O", 0.2531, 0.0982, 0.8507], ["O", 0.4178, 0.1729, 0.8904], ["B", 0.717, 0.6907, 0.9405], ["O", 0.9326, 0.5208, 0.5966], ["O", 0.8345, 0.0564, 0.7607], ["O", 0.7398, 0.0461, 0.484], ["B", 0.232, 0.3332, 0.6203], ["Si", 0.9159, 0.6306, 0.7196], ["B", 0.3417, 0.5716, 0.7797], ["B", 0.7749, 0.9179, 0.9216], ["O", 0.0379, 0.6829, 0.9703], ["B", 0.4944, 0.2253, 0.797], ["O", 0.9466, 0.3771, 0.8167], ["O", 0.8458, 0.5515, 0.7522], ["O", 0.3958, 0.2271, 0.8211], ["O", 0.4986, 0.2976, 0.764], ["O", 0.1129, 0.337, 0.6322], ["B", 0.3456, 0.4411, 0.6767], ["O", 0.5917, 0.1497, 0.803], ["O", 0.3528, 0.2204, 0.5103], ["O", 0.4392, 0.5773, 0.9519], ["O", 0.5197, 0.4578, 0.4572], ["O", 0.7794, 0.8002, 0.4466], ["B", 0.0121, 0.6023, 0.5801], ["O", 0.6693, 0.7632, 0.6604], ["O", 0.8327, 0.9317, 0.8857], ["B", 0.5905, 0.0858, 0.6885], ["B", 0.58, 0.7898, 0.6327], ["Si", 0.8554, 0.5084, 0.4801], ["O", 0.2991, 0.2986, 0.4442], ["Si", 0.5118, 0.4272, 0.7433], ["O", 0.8713, 0.2272, 0.458], ["O", 0.8748, 0.3691, 0.4022], ["B", 0.8178, 0.7628, 0.4827], ["O", 0.909, 0.2855, 0.6448], ["O", 0.4998, 0.2271, 0.9527], ["Si", 0.127, 0.1211, 0.8742], ["B", 0.2345, 0.9478, 0.6446], ["O", 0.8206, 0.644, 0.4947], ["B", 0.0961, 0.5971, 0.9482], ["O", 0.498, 0.9898, 0.8387], ["O", 0.9758, 0.5119, 0.453], ["O", 0.139, 0.1099, 0.9871], ["O", 0.078, 0.7513, 0.4976], ["O", 0.3003, 0.948, 0.9522], ["B", 0.7785, 0.1022, 0.7278], ["O", 0.4655, 0.101, 0.6886], ["B", 0.1669, 0.8194, 0.7512], ["B", 0.0127, 0.9778, 0.6608], ["B", 0.9087, 0.2062, 0.5543], ["O", 0.3252, 0.363, 0.6454], ["B", 0.5703, 0.0035, 0.6249], ["O", 0.869, 0.4298, 0.5207], ["O", 0.5434, 0.785, 0.8503], ["O", 0.241, 0.5248, 0.7597], ["O", 0.0478, 0.5684, 0.7115], ["Si", 0.236, 0.2363, 0.5408], ["O", 0.1283, 0.4247, 0.8538], ["O", 0.0973, 0.9107, 0.7346], ["O", 0.7778, 0.5992, 0.921], ["O", 0.9712, 0.0058, 0.4563], ["O", 0.589, 0.8918, 0.6086], ["O", 0.2458, 0.703, 0.4565], ["B", 0.1941, 0.7072, 0.4932], ["B", 0.7471, 0.485, 0.7636], ["B", 0.0421, 0.3437, 0.8413], ["O", 0.277, 0.0614, 0.6552], ["B", 0.4525, 0.2621, 0.9159], ["Si", 0.7497, 0.3725, 0.5427], ["O", 0.4657, 0.8087, 0.9564], ["O", 0.3469, 0.3628, 0.9897], ["O", 0.0108, 0.2486, 0.9564], ["O", 0.3263, 0.6628, 0.8064], ["O", 0.6476, 0.047, 0.654], ["B", 0.5952, 0.0336, 0.8175], ["O", 0.6588, 0.1846, 0.4349], ["O", 0.7499, 0.6275, 0.6153], ["O", 0.1138, 0.9205, 0.6458], ["O", 0.8875, 0.8592, 0.9898], ["B", 0.2279, 0.6432, 0.5648], ["O", 0.8417, 0.4864, 0.8653], ["O", 0.8453, 0.1652, 0.7], ["B", 0.8075, 0.5304, 0.5994], ["O", 0.1764, 0.8119, 0.7914], ["O", 0.5306, 0.586, 0.88], ["O", 0.8629, 0.3918, 0.9896], ["O", 0.2679, 0.5378, 0.6819], ["O", 0.3751, 0.8772, 0.4252], ["Si", 0.191, 0.5902, 0.7193], ["B", 0.8101, 0.0106, 0.7983], ["B", 0.4846, 0.8867, 0.8623], ["O", 0.1836, 0.5222, 0.962], ["O", 0.036, 0.0056, 0.879], ["O", 0.6988, 0.9693, 0.8109], ["O", 0.7458, 0.4426, 0.802], ["O", 0.7611, 0.0105, 0.9482], ["O", 0.9931, 0.2524, 0.5791], ["B", 0.9234, 0.9806, 0.8632], ["B", 0.5927, 0.678, 0.8621], ["O", 0.0492, 0.9307, 0.5488], ["B", 0.1078, 0.1709, 0.9535], ["B", 0.0043, 0.2956, 0.6183], ["O", 0.6537, 0.4647, 0.7374], ["Si", 0.8766, 0.0965, 0.4782], ["O", 0.6242, 0.6352, 0.4196], ["B", 0.778, 0.5819, 0.8803], ["O", 0.4783, 0.7196, 0.6302], ["B", 0.9898, 0.8661, 0.7203], ["O", 0.4418, 0.381, 0.9052], ["O", 0.9389, 0.7657, 0.7378], ["O", 0.8633, 0.844, 0.5104], ["B", 0.6231, 0.4308, 0.4774], ["B", 0.7557, 0.678, 0.6526], ["O", 0.1298, 0.5692, 0.5741], ["B", 0.9066, 0.178, 0.6657], ["O", 0.4557, 0.5318, 0.7722], ["O", 0.9522, 0.1147, 0.5262], ["O", 0.2962, 0.5622, 0.8872], ["O", 0.6547, 0.095, 0.7228], ["O", 0.7897, 0.2309, 0.5508], ["O", 0.7169, 0.8077, 0.929], ["O", 0.2965, 0.6834, 0.5954], ["O", 0.1391, 0.1294, 0.4226], ["O", 0.4096, 0.8968, 0.8944], ["O", 0.1667, 0.106, 0.5454], ["B", 0.3596, 0.1626, 0.8543], ["O", 0.4618, 0.0631, 0.6185], ["O", 0.0493, 0.2249, 0.8511], ["B", 0.3917, 0.884, 0.9348], ["O", 0.5475, 0.0113, 0.4535], ["O", 0.7344, 0.4404, 0.5849], ["O", 0.6481, 0.6531, 0.9736], ["O", 0.7142, 0.6589, 0.8557], ["O", 0.168, 0.1621, 0.9184], ["O", 0.9719, 0.7162, 0.5693], ["O", 0.9802, 0.0901, 0.6478], ["O", 0.3192, 0.8612, 0.6354], ["O", 0.2586, 0.6706, 0.5263], ["O", 0.9077, 0.0041, 0.8232], ["B", 0.2129, 0.7125, 0.8131], ["B", 0.2798, 0.2853, 0.4833], ["B", 0.8447, 0.438, 0.8275], ["O", 0.2158, 0.7353, 0.725], ["Si", 0.4246, 0.5259, 0.9069], ["Si", 0.9894, 0.8061, 0.5317], ["O", 0.7338, 0.453, 0.4589], ["O", 0.2656, 0.2922, 0.5834], ["O", 0.8423, 0.6397, 0.6783], ["O", 0.0656, 0.5907, 0.9086], ["B", 0.3628, 0.7559, 0.6195], ["O", 0.1756, 0.3214, 0.5052], ["B", 0.063, 0.0474, 0.5397], ["O", 0.4456, 0.4225, 0.7], ["O", 0.9389, 0.9176, 0.6872], ["O", 0.6271, 0.384, 0.5159], ["Si", 0.1571, 0.5563, 0.8727]]}, "definitions": "The barrier for holes is the channel's valence edge less the insulator's, and that for electrons is the insulator's conduction edge less the channel's. By our own rule, the glass's valence edge passes over one filled level for every 20 anions, which in oxides usually puts it 0.2 to 0.7 eV under the highest, and with nitrogen can put it further. Its conduction edge passes over up to as many empty levels that are spread over fewer than ten atoms.", "run_times": ["r²SCAN and HSE06 on the channel's crystal in our DFT code (8 atoms): 120 s on 16 vCPUs (Intel Xeon).", "melt, quench and vibrations of the glass with PET-MAD, 6 runs (130 atoms): 3,027 to 3,882 s each on 4 vCPUs (AMD EPYC).", "r²SCAN relaxation of the glass in our DFT code, 6 runs (130 atoms): 197 to 810 s each on 16 vCPUs (AMD EPYC, Intel Xeon).", "levels of the glass in our DFT code, once with HSE06 and twice with dielectric-dependent PBE0, 6 runs (130 atoms): 247 to 446 s each on 16 vCPUs (AMD EPYC).", "melt and quench of the insulator on the channel with PET-MAD, 10 runs (247 atoms): 653 to 1,836 s each on 16 vCPUs (AMD EPYC, Intel Xeon).", "r²SCAN relaxation of the stack in our DFT code, 10 runs (247 atoms): 145 to 438 s each on 16 vCPUs (AMD EPYC, Intel Xeon)."]}